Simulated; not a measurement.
{"formula": "Ni2InGe", "space_group": "P2_1/m", "property": "relaxed structure and formation energy", "method": {"name": "r²SCAN", "program": "dft", "known_error": "On alloys and other crystals with few anions or none in our tests, it missed measured formation enthalpies by 0.05 eV per atom and volumes by 1.5% on average. Its competing phases and elements may have used any of our builds. Put on one zero, their energies agreed within 0.13 meV per atom in nine of ten, but about one magnetic run in fifty ended in another state."}, "notes": ["A learned potential took the relaxation's first steps, and DFT finished it. No distortion of lower symmetry was looked for, except any that an order of spins or orbitals brings, so the crystal may be unstable against one.", "The hull is built from a list of measured and predicted phases of these elements, in the same method. Most of those were relaxed by a learned potential and then loosely by DFT, which in a few left the potential's cell as it was.", "In our tests the cohesive energies of 22 transition metals missed by 0.4 eV per atom on average, and a compound carries its elements' errors in proportion.", "The states at the Fermi level are averaged over about 0.1 eV.", "Our list of phases has no other structure of this formula, so none was compared."], "values": {"formation_energy_eV_per_atom": -0.202, "energy_above_hull_meV_per_atom": 48, "cohesive_energy_eV_per_atom": 4.1, "band_gap_eV": 0.0, "states_at_fermi_level_per_eV_per_atom": 0.39, "unenhanced_sommerfeld_coefficient_mJ_per_K2_per_mol_of_atoms": 0.91, "density_g_per_cm3": 8.35, "volume_Å3_per_atom": 15.16, "magnetic_order": "none", "dimensions_of_bonding": 3, "is_polar": false, "nearest_neighbours_Å": {"Ni–Ge": 2.36, "Ni–In": 2.68}, "neighbours": {"Ni": "3 Ge (1 at 2.36, 1 at 2.37 and 1 at 2.38 Å), 3 Ni (1 at 2.51, 1 at 2.53 and 1 at 2.82 Å) and 3 In (1 at 2.68 and 2 at 2.69 Å)", "In": "6 Ni (2 at 2.68 and 4 at 2.69 Å), 2 Ge at 3.24 Å and 4 In (2 at 3.27 and 2 at 3.34 Å)", "Ge": "6 Ni (2 at 2.36, 2 at 2.37 and 2 at 2.38 Å), 2 Ge at 3.10 Å and 2 In at 3.24 Å"}, "lowest_mixture_of_other_formulas": [{"formula": "Ni3Ge2", "space_group": "Pnma", "share_of_atoms": 0.417, "formation_energy_eV_per_atom": -0.271, "structure_is_by_analogy": true}, {"formula": "Ni2In3", "space_group": "P-3m1", "share_of_atoms": 0.417, "formation_energy_eV_per_atom": -0.223, "structure_is_from": "the Materials Project"}, {"formula": "NiGe", "space_group": "Pnma", "share_of_atoms": 0.167, "formation_energy_eV_per_atom": -0.263, "structure_is_from": "the Materials Project"}], "energy_above_that_mixture_meV_per_atom": 48}, "structure": {"cell": {"a": 3.814, "b": 5.039, "c": 6.355, "beta": 96.64}, "sites": [["Ni", "4f", 0.203, -0.0008, 0.2003], ["In", "2e", 0.744, 0.25, 0.4234], ["Ge", "2e", 0.3139, 0.25, 0.8981]], "relaxed_in": "r²SCAN", "before_relaxation": {"source": "a calculated one from the Alexandria database", "space_group": "P2_1/m", "cell": {"a": 3.863, "b": 5.079, "c": 6.384, "beta": 97.31}, "sites": [["Ni", "4f", 0.1955, 0.0005, 0.1985], ["In", "2e", 0.7407, 0.25, 0.4237], ["Ge", "2e", 0.3236, 0.25, 0.8963]]}}, "notes_on_the_results": {"notes": ["The formation energy is relative to ferromagnetic fcc Ni, tetragonal In and diamond Ge.", "The relaxed crystal is itself among the listed phases, one from Alexandria.", "No lower state came from starting with parallel spins."]}, "run_times": {"relaxation_and_ground_state": ["The learned potential PET-OMat, first guess at the structure, which DFT may not use (8 atoms): 8 s on 4 vCPUs (Intel Xeon).", "r²SCAN single point, 4 runs (8 atoms): from 13 s (270 k-points, light settings) to 26 s (270 k-points, spin-polarised, light settings) on 4 vCPUs (AMD EPYC), summing to 74 s.", "r²SCAN single point (8 atoms, 720 k-points): 13 s on 16 vCPUs (AMD EPYC).", "r²SCAN relaxation, 2 runs (8 atoms, 5 steps): 12 s (320 k-points) and 21 s (720 k-points) on 16 vCPUs.", "r²SCAN single point with band energies (8 atoms, 360 k-points, bands at 516 k-points): 13 s on 16 vCPUs (AMD EPYC).", "Together these used 21 vCPU-minutes."]}}